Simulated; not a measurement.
{"material": "amorphous SiO₂/largely crystalline HfO₂ with an oxide layer of 75% Ac and 25% Pb", "family": "dipole layers between amorphous silica and largely crystalline hafnia", "design": {"dopant": "Pb", "codopant": "Ac", "share": 75}, "added_cations_1e14_per_cm2": {"Ac": 5.44, "Pb": 1.81}, "method": "Learned potentials made this structure. NEP89 quenched the two films, and PET-MAD relaxed them, and then, with every mass set to 25 u, melted the middle of the stack at 5000 K, held it at 3200 K for 4.5 ps, cooled it to 1400 K in 9 ps and then to 100 K, and relaxed it. r²SCAN at 500 eV (PAW, Γ point, dipole correction) then relaxed it for up to 12 steps, towards 0.12 eV/Å. Atoms tagged 0 stayed where the potentials put them, and those tagged 2 moved as one body. The undoped stacks' and crystalline oxides' values were calculated beforehand in the DFT code, with the same PAW files. A threshold shift is the vacuum step of a blank, which is the same stack with a layer of HfO₂, less this stack's.", "check_against_measurements": "This method missed its check: for six elements, differences between mean shifts were 0.32 V off, where 0.25 was allowed and predicting no change gives 0.44. That supports a large change's direction, and not its size. The other quantities are unchecked. No measured shift was compared for Ac. No measured shift was compared for Pb.", "limits": "There is no silicon channel, gate metal or fixed charge, and the layer was put at the interface by hand. The potentials have no explicit long-range electrostatics. PET-MAD's energies favour large dipoles more than r²SCAN's do, so it probably exaggerates differences between layers. The slab's free faces can set its gap. The melt's height is fixed by an assumed volume for each oxide, which the added thickness mostly repeats.", "note": "This is one small glass. Its step scatters from glass to glass by 0.6 to 1.2 V, depending on the layer, so only the mean of many is a prediction. A state's shares are as the DFT code divides it among the atoms, and another division would give other shares.", "zero_of_the_shifts": "The blank only adds HfO₂ to HfO₂, which should shift nothing, yet its vacuum step lies 0.26 ± 0.05 V from that of the stack with no layer, for an unknown cause. So the zero of these shifts is unsure by about that much, and those from the blank were mostly more negative than the measured ones.", "threshold_shift_of_all_cells_V": {"mean": -0.815, "standard_error": 0.072, "cells": 127, "mean_from_the_stack_with_no_layer": -0.549}, "r2SCAN": {"vacuum_step_hafnia_less_silica_eV": -0.107, "slab_gap_eV": 3.669, "highest_filled_state_shares": {"O": 0.95, "Si": 0.0, "Hf": 0.05, "Ac": 0.0, "Pb": 0.0}, "lowest_empty_state_shares": {"O": 0.44, "Si": 0.04, "Hf": 0.01, "Ac": 0.01, "Pb": 0.5}, "threshold_shift_V": -1.568, "largest_force_left_eV_per_angstrom": 0.087, "dopants": {"Ac": {"effective_coordination_number": 5.82, "oxygen_bond_angstrom": 2.566, "share_of_its_oxygens_on_Si": 0.34, "share_of_its_oxygens_on_Hf": 0.69}, "Pb": {"effective_coordination_number": 3.16, "oxygen_bond_angstrom": 2.298, "share_of_its_oxygens_on_Si": 0.67, "share_of_its_oxygens_on_Hf": 0.33}}, "Si_O_Si_bridges": 43, "oxygens_on_one_Si": 10, "O_O_bonds": 0}, "structure_from_the_learned_potentials": {"cell_angstrom": [10.5, 10.5, 30.0], "elements": "O O O Si O O O Si Si Si O O O O Si O O O O O O O O O O Si Si O O O Si Si O Si O O Si O O O Si Si Si O Si O O Si O O O O O O O O Si O Si O O Si Si O Si O Si Si O Si O O O Hf O O Hf O O Hf O O O Hf O O Hf Hf Hf O O Hf Hf O O O Hf Hf O O O O O O O Hf O Hf Hf Hf O O O O O O O Hf O O Hf O O Hf O Hf O O O Hf Hf O Hf O O O O O O O O Hf Hf O O Ac O Ac O Ac O O O Pb O O O Ac Ac Ac O O Pb", "tags": "1001110110101101100000101001101011100010000010100111001000101100001101112212211111121222211122112122221221111212122211112211211111112121122221211111111111111111111", "positions_angstrom": [[7.072, 3.159, 12.537], [8.244, 7.063, 5.155], [1.873, 1.411, 6.974], [2.043, 2.66, 11.151], [2.382, 9.034, 11.887], [2.318, 6.642, 10.313], [1.326, 9.439, 7.243], [6.859, 6.416, 10.824], [9.72, 2.593, 9.592], [7.905, 9.722, 8.451], [5.217, 7.743, 19.029], [9.821, 8.393, 6.433], [7.957, 6.952, 11.917], [1.916, 3.181, 12.699], [4.308, 3.884, 6.364], [2.697, 1.172, 11.361], [5.477, 3.226, 10.308], [9.495, 9.501, 8.78], [7.973, 9.884, 5.24], [5.726, 4.216, 5.64], [7.394, 2.097, 5.508], [3.8, 10.243, 7.469], [2.831, 4.159, 14.851], [7.485, 3.846, 7.557], [7.444, 5.888, 9.416], [7.238, 3.66, 5.944], [0.405, 1.994, 6.724], [0.553, 2.537, 10.587], [5.969, 5.326, 11.625], [1.698, 5.361, 7.71], [7.662, 8.189, 12.995], [2.68, 9.256, 8.091], [2.923, 3.718, 10.291], [3.062, 10.163, 10.941], [8.678, 1.611, 10.269], [7.784, 0.582, 7.57], [1.443, 4.853, 6.18], [3.001, 4.612, 5.669], [6.564, 1.113, 14.175], [8.394, 4.509, 5.165], [8.338, 4.94, 8.415], [3.43, 1.327, 7.364], [1.965, 6.646, 8.649], [0.536, 7.417, 8.706], [6.113, 9.263, 10.834], [4.382, 4.26, 7.967], [9.298, 4.157, 9.468], [0.031, 8.687, 7.836], [7.431, 8.528, 7.412], [2.39, 9.834, 9.547], [4.681, 9.981, 11.158], [5.88, 7.693, 10.548], [0.649, 3.451, 6.087], [0.347, 5.81, 5.376], [6.834, 9.935, 9.596], [4.195, 2.248, 6.276], [9.213, 5.822, 5.692], [9.158, 5.789, 7.318], [5.755, 3.725, 11.832], [9.852, 1.128, 5.844], [7.199, 9.487, 12.04], [3.236, 3.021, 13.786], [8.248, 0.815, 6.016], [3.086, 7.684, 8.031], [8.273, 8.459, 5.997], [10.147, 2.132, 8.119], [2.351, 7.3, 11.859], [4.2, 3.364, 9.325], [3.798, 1.894, 8.836], [7.66, 2.208, 13.772], [3.362, 1.548, 14.362], [1.024, 7.026, 12.773], [9.218, 1.019, 22.569], [5.295, 9.856, 23.27], [5.261, 0.718, 18.914], [4.021, 2.713, 24.467], [5.494, 6.176, 22.957], [9.257, 4.745, 19.694], [0.452, 9.989, 20.67], [0.799, 4.516, 19.972], [4.493, 3.476, 12.82], [0.412, 6.224, 15.428], [10.35, 0.012, 18.092], [2.914, 7.739, 24.214], [0.253, 2.686, 15.775], [1.126, 4.389, 22.774], [5.388, 2.643, 22.927], [7.848, 0.976, 24.105], [0.457, 6.385, 22.757], [4.161, 7.555, 15.749], [0.083, 2.751, 18.409], [8.528, 9.593, 17.519], [2.674, 4.392, 24.077], [3.475, 9.694, 24.662], [8.871, 3.794, 22.223], [7.102, 6.959, 21.849], [0.056, 2.587, 23.034], [3.841, 2.326, 19.448], [6.094, 8.125, 23.759], [6.943, 5.964, 24.454], [3.881, 4.296, 22.432], [6.409, 4.362, 22.55], [2.744, 4.025, 19.439], [8.808, 9.497, 24.067], [1.22, 8.334, 23.304], [9.964, 6.508, 17.272], [0.987, 5.73, 18.199], [6.608, 0.598, 20.347], [7.716, 3.826, 20.495], [8.069, 7.598, 23.629], [5.833, 9.388, 21.168], [9.217, 2.646, 24.587], [8.014, 3.162, 15.069], [1.543, 2.722, 24.639], [1.645, 6.148, 24.518], [1.198, 0.73, 23.099], [4.178, 10.344, 16.226], [6.905, 7.756, 20.016], [8.171, 7.188, 18.264], [3.802, 2.601, 17.478], [10.306, 9.826, 22.506], [3.948, 7.766, 22.556], [7.844, 9.582, 19.478], [9.131, 2.836, 17.006], [6.232, 0.033, 24.845], [7.073, 5.305, 17.847], [2.426, 0.989, 19.482], [0.539, 2.655, 20.978], [8.848, 4.979, 16.718], [10.312, 1.225, 19.747], [0.324, 8.02, 14.475], [9.804, 8.37, 16.408], [7.98, 4.29, 23.952], [2.863, 8.964, 18.111], [6.512, 0.915, 22.54], [1.091, 6.26, 20.879], [9.505, 7.903, 22.152], [6.742, 2.729, 24.435], [9.373, 6.022, 23.965], [3.898, 0.917, 22.591], [4.099, 6.004, 24.476], [4.704, 8.681, 17.28], [2.774, 1.112, 24.238], [5.664, 2.541, 20.708], [1.659, 9.383, 14.817], [4.056, 9.472, 14.021], [7.338, 3.358, 18.169], [3.099, 4.986, 17.124], [8.268, 1.026, 16.938], [10.443, 4.099, 14.102], [3.685, 7.066, 12.725], [6.37, 7.942, 13.901], [8.331, 1.779, 20.094], [9.59, 0.291, 11.729], [6.61, 9.394, 16.901], [6.624, 5.471, 19.774], [9.164, 1.83, 13.238], [2.791, 9.142, 20.352], [5.881, 1.534, 16.48], [1.892, 0.646, 16.797], [9.065, 8.577, 13.667], [5.452, 5.278, 16.831], [5.149, 6.043, 14.271]]}, "structure_after_r2SCAN": {"cell_angstrom": [10.5, 10.5, 30.0], "elements": "O O O Si O O O Si Si Si O O O O Si O O O O O O O O O O Si Si O O O Si Si O Si O O Si O O O Si Si Si O Si O O Si O O O O O O O O Si O Si O O Si Si O Si O Si Si O Si O O O Hf O O Hf O O Hf O O O Hf O O Hf Hf Hf O O Hf Hf O O O Hf Hf O O O O O O O Hf O Hf Hf Hf O O O O O O O Hf O O Hf O O Hf O Hf O O O Hf Hf O Hf O O O O O O O O Hf Hf O O Ac O Ac O Ac O O O Pb O O O Ac Ac Ac O O Pb", "tags": "1001110110101101100000101001101011100010000010100111001000101100001101112212211111121222211122112122221221111212122211112211211111112121122221211111111111111111111", "positions_angstrom": [[7.117, 3.105, 12.539], [8.244, 7.063, 5.155], [1.873, 1.411, 6.974], [2.058, 2.635, 11.16], [2.379, 8.971, 11.869], [2.326, 6.601, 10.288], [1.326, 9.439, 7.243], [6.828, 6.372, 10.802], [9.727, 2.578, 9.607], [7.905, 9.722, 8.451], [5.34, 7.531, 19.036], [9.821, 8.393, 6.433], [7.954, 6.907, 11.853], [1.954, 3.111, 12.716], [4.308, 3.884, 6.364], [2.666, 1.127, 11.321], [5.528, 3.175, 10.269], [9.495, 9.501, 8.78], [7.973, 9.884, 5.24], [5.726, 4.216, 5.64], [7.394, 2.097, 5.508], [3.8, 10.243, 7.469], [3.006, 4.05, 14.852], [7.485, 3.846, 7.557], [7.418, 5.884, 9.373], [7.238, 3.66, 5.944], [0.405, 1.994, 6.724], [0.569, 2.579, 10.58], [5.973, 5.254, 11.586], [1.698, 5.361, 7.71], [7.683, 8.112, 12.973], [2.68, 9.256, 8.091], [2.954, 3.696, 10.308], [3.042, 10.114, 10.944], [8.71, 1.557, 10.253], [7.784, 0.582, 7.57], [1.443, 4.853, 6.18], [3.001, 4.612, 5.669], [6.581, 0.983, 14.112], [8.394, 4.509, 5.165], [8.338, 4.94, 8.415], [3.43, 1.327, 7.364], [1.965, 6.646, 8.649], [0.536, 7.417, 8.706], [6.097, 9.211, 10.819], [4.382, 4.26, 7.967], [9.28, 4.14, 9.464], [0.031, 8.687, 7.836], [7.431, 8.528, 7.412], [2.37, 9.821, 9.539], [4.669, 9.944, 11.117], [5.846, 7.647, 10.518], [0.649, 3.451, 6.087], [0.347, 5.81, 5.376], [6.825, 9.9, 9.587], [4.195, 2.248, 6.276], [9.213, 5.822, 5.692], [9.158, 5.789, 7.318], [5.799, 3.647, 11.816], [9.852, 1.128, 5.844], [7.177, 9.408, 12.026], [3.295, 2.895, 13.773], [8.248, 0.815, 6.016], [3.086, 7.684, 8.031], [8.273, 8.459, 5.997], [10.147, 2.132, 8.119], [2.36, 7.233, 11.862], [4.224, 3.353, 9.336], [3.798, 1.894, 8.836], [7.678, 2.089, 13.754], [3.388, 1.406, 14.308], [1.019, 6.927, 12.727], [9.362, 0.752, 22.593], [5.439, 9.588, 23.294], [5.312, 0.411, 19.005], [4.165, 2.446, 24.491], [5.638, 5.909, 22.981], [9.381, 4.451, 19.714], [0.614, 9.734, 20.714], [0.925, 4.259, 19.968], [4.525, 3.326, 12.754], [0.508, 6.09, 15.394], [10.44, -0.285, 18.152], [3.058, 7.471, 24.238], [0.352, 2.516, 15.745], [1.27, 4.122, 22.798], [5.532, 2.376, 22.951], [7.992, 0.709, 24.129], [0.601, 6.118, 22.781], [4.253, 7.377, 15.765], [0.224, 2.448, 18.4], [8.642, 9.379, 17.537], [2.818, 4.125, 24.1], [3.619, 9.426, 24.686], [9.001, 3.516, 22.245], [7.232, 6.701, 21.861], [0.2, 2.32, 23.058], [3.95, 2.081, 19.476], [6.238, 7.857, 23.783], [7.087, 5.696, 24.478], [4.025, 4.029, 22.455], [6.553, 4.094, 22.574], [2.869, 3.786, 19.474], [8.952, 9.23, 24.091], [1.364, 8.066, 23.328], [10.1, 6.312, 17.244], [1.07, 5.454, 18.187], [6.732, 0.335, 20.379], [7.84, 3.564, 20.51], [8.213, 7.33, 23.652], [5.962, 9.121, 21.213], [9.361, 2.379, 24.61], [8.061, 2.984, 15.078], [1.687, 2.455, 24.663], [1.789, 5.88, 24.542], [1.342, 0.463, 23.122], [4.27, 10.156, 16.221], [7.023, 7.505, 20.028], [8.321, 6.957, 18.267], [3.959, 2.381, 17.525], [10.45, 9.559, 22.529], [4.092, 7.499, 22.579], [7.952, 9.332, 19.51], [9.277, 2.613, 17.013], [6.376, -0.234, 24.869], [7.233, 5.078, 17.84], [2.477, 0.8, 19.477], [0.67, 2.408, 21.002], [9.013, 4.765, 16.707], [10.475, 0.957, 19.779], [0.353, 7.895, 14.476], [9.843, 8.179, 16.348], [8.124, 4.022, 23.976], [2.977, 8.771, 18.123], [6.656, 0.648, 22.564], [1.215, 5.983, 20.899], [9.645, 7.638, 22.177], [6.886, 2.461, 24.459], [9.517, 5.755, 23.988], [4.042, 0.65, 22.615], [4.243, 5.737, 24.5], [4.799, 8.505, 17.292], [2.918, 0.845, 24.262], [5.8, 2.284, 20.729], [1.711, 9.209, 14.824], [4.14, 9.365, 14.009], [7.474, 3.125, 18.157], [3.25, 4.779, 17.174], [8.45, 0.798, 16.886], [10.446, 3.986, 14.105], [3.696, 6.996, 12.712], [6.432, 7.825, 13.912], [8.459, 1.518, 20.107], [9.599, 0.187, 11.723], [6.703, 9.248, 16.97], [6.763, 5.23, 19.767], [9.171, 1.705, 13.195], [3.027, 8.955, 20.396], [6.035, 1.315, 16.516], [1.976, 0.455, 16.814], [9.106, 8.493, 13.601], [5.639, 5.093, 16.789], [5.186, 5.911, 14.315]]}, "run_times": ["melt and quench of 2 cells with the learned potential PET-MAD, 64 runs (163 atoms): 2,033 to 6,212 s each on 4 vCPUs (AMD EPYC, Intel Xeon).", "r²SCAN relaxation, 128 runs (163 atoms): 341 to 1,994 s each on 16 vCPUs (AMD EPYC, Intel Xeon).", "HSE06 single point, 4 runs (163 atoms): 802 to 1,280 s each on 16 vCPUs (AMD EPYC, Intel Xeon)."]}